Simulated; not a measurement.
{"formula": "BiCuP2Se6", "space_group": "R-3", "property": "spin–orbit splittings at the band edges", "method": {"name": "r²SCAN with spin–orbit coupling", "program": "dft", "known_error": "In our tests on 11 semiconductors with no atom heavier than tellurium, r²SCAN's split-off energies were typically 5% under the measured ones (in Carrier and Wei, arXiv:cond-mat/0403409), while its gaps are usually too narrow, and its spin splittings have had only one test against measurement (Sakano et al., arXiv:1205.3005)."}, "notes": ["The bands, and so the gap, were made self-consistent with spin–orbit coupling, with no atom moved.", "The crystal has an inversion, which with time reversal keeps every level twofold, so no band's spins are split.", "Coordinates of k are in the reciprocal axes of the conventional cell.", "The remaining notes are on the crystal's structure and ground state.", "r²SCAN+rVV10 puts Cu's and Ag's filled d levels too high, so such a compound's gap is typically 0.6 to 1.1 eV too narrow, and can close.", "With spin–orbit coupling a gap in r²SCAN+rVV10 is usually too narrow, so it needn't be nearer the real one than the gap without."], "caution": "The crystal's structure or ground state is in some doubt; see the notes after the results.", "values": {"r²SCAN_gap_without_the_coupling_eV": 1.46, "r²SCAN_gap_with_the_coupling_eV": 1.23, "valence_top_at": "near k = (0.21, 0.04, 0.29)", "conduction_bottom_at": "Γ", "valence_spin_splitting_meV": 0, "valence_spin_splitting_coefficient_α_eV_Å": 0, "conduction_spin_splitting_meV": 0, "conduction_spin_splitting_coefficient_α_eV_Å": 0}, "measured": ["Measured on CuBi(PSe3)2 (P-31c): band gap 1.2 eV (powder, 295 K, diffuse reflectance)."], "structure": {"cell": {"a": 6.569, "c": 40.469}, "sites": [["Bi", "6c", 0, 0, 0.0909], ["Cu", "6c", 0, 0, 0.3837], ["P", "6c", 0, 0, 0.2205], ["P", "6c", 0, 0, 0.2765], ["Se", "18f", 0.0059, 0.3544, 0.3723], ["Se", "18f", 0.0093, 0.6245, 0.1272]], "relaxed_in": "r²SCAN+rVV10", "starting_structure": "a calculated one from the Open Quantum Materials Database"}, "ground_state": {"method": "r²SCAN+rVV10", "program": "dft", "energy_above_hull_meV_per_atom": 5, "magnetic_order": "none"}, "notes_on_the_results": {"notes": ["Without the coupling, neither edge is a threefold level that lies clear of the other bands, so no split-off energy is given.", "The remaining notes are on the crystal's structure and ground state.", "The ground state's band edges weren't searched for again with spin–orbit coupling, so its gap with that may be too wide."]}, "run_times": {"this_property": ["r²SCAN single point (20 atoms, 25 k-points): 14 s on 4 vCPUs (AMD EPYC).", "r²SCAN single point (20 atoms, 98 k-points): 10 s on 16 vCPUs (AMD EPYC).", "r²SCAN single point with band energies, 3 runs (20 atoms, 25 k-points): from 8 s (bands at 19 k-points) to 14 s (bands at 26 k-points) on 16 vCPUs (AMD EPYC), summing to 32 s.", "r²SCAN+SOC single point with band energies (20 atoms, 25 k-points, with a search for the band edges over many further k-points): 42 s on 16 vCPUs (AMD EPYC).", "Together these used 23 vCPU-minutes."]}}